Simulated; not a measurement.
{"formula": "Ca2ZnN2", "space_group": "I4/mmm", "property": "elastic stiffness", "method": {"name": "r²SCAN, from the stresses under strains of about 1% with the atoms relaxed, at 0 K", "program": "dft", "known_error": "In our tests of r²SCAN on semiconductors and insulators without moments, the bulk modulus was typically 6% from the measured one (167 crystals), and the shear modulus 4%, mostly too high (57)."}, "notes": ["The constants are the independent ones, in Voigt's notation, with x along a and y in the plane of a and b.", "The first three moduli are a polycrystal's, as Hill's means of Reuss's and Voigt's bounds, and they give the sound speeds and the Debye temperature. The hydrostatic bulk modulus is a single crystal's, in the limit of zero pressure. The minimum conductivity is Cahill's estimate of what vibrations alone would carry in the same solid fully disordered, at high temperature, and isn't the crystal's.", "An elastically stable crystal can still have unstable vibrations."], "structure": {"cell": {"a": 3.572, "c": 12.503}, "sites": [["Ca", "4e", 0, 0, 0.3369], ["Zn", "2a", 0, 0, 0], ["N", "4e", 0, 0, 0.1456]], "relaxed_in": "r²SCAN", "starting_structure": "a measured one from the Crystallography Open Database"}, "values": {"bulk_modulus_GPa": 88.4, "shear_modulus_GPa": 48.9, "young_modulus_GPa": 124, "poisson_ratio": 0.27, "elastically_stable": true, "elastic_constants_GPa": {"C11": 163, "C12": 32.9, "C13": 44.7, "C33": 241, "C44": 29.7, "C66": 58.4}, "density_g_per_cm3": 3.61, "hydrostatic_bulk_modulus_GPa": 86.5, "bulk_modulus_bounds_GPa": [86.5, 90.2], "shear_modulus_bounds_GPa": [44.6, 53.2], "universal_anisotropy_index": 1.0, "bulk_over_shear_modulus": 1.81, "young_moduli_along_x_y_z_GPa": [151, 151, 221], "linear_compressibilities_along_x_y_z_per_TPa": [4.54, 4.54, 2.47], "longitudinal_sound_speed_km_per_s": 6.52, "transverse_sound_speed_km_per_s": 3.68, "mean_sound_speed_km_per_s": 4.09, "debye_temperature_K": 484, "minimum_lattice_thermal_conductivity_W_per_m_K": 1.2}, "ground_state": {"method": "r²SCAN", "program": "dft", "energy_above_hull_meV_per_atom": 0, "magnetic_order": "none"}, "notes_on_the_results": {"notes": ["The remaining notes are on the crystal's structure and ground state.", "At its size, the gap in r²SCAN is typically 20 to 40% too narrow, by our tests, and can be under half the real one."]}, "run_times": {"this_property": ["r²SCAN relaxation in a fixed cell for the elastic constants, 4 runs (5 atoms, 243 k-points, 5 steps): 14 to 23 s each on 4 vCPUs (AMD EPYC), summing to 73 s."]}}